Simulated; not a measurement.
{"formula": "La2MnIr3Si4", "space_group": "P-4m2", "property": "magnetic moments under pressure", "method": {"name": "r²SCAN, from cells of slightly less and more volume with the shape and atoms relaxed, at 0 K", "program": "dft", "known_error": "In our tests of r²SCAN on three strongly magnetic metals, the net moment's fall with pressure was within 12% of the measured one in two of them, but three times too small in YFe₂, and in 29 crystals whose d ln m/d ln V was 1 or more, another meta-GGA found no magnetic order in half, and typically differed by a factor of two in the rest."}, "notes": ["The values leave out spin–orbit coupling.", "The remaining notes are on the crystal's structure and ground state.", "r²SCAN can give a metal moments that are too large, or that the real one lacks, and can choose the wrong order."], "values": {"log_moment_slope_with_log_volume": 1.0, "hydrostatic_bulk_modulus_GPa": 146}, "structure": {"cell": {"a": 4.193, "c": 10.144}, "sites": [["La", "2g", 0, 0.5, 0.256], ["Mn", "1a", 0, 0, 0], ["Ir", "1b", 0.5, 0.5, 0], ["Ir", "2g", 0, 0.5, 0.622], ["Si", "1c", 0.5, 0.5, 0.5], ["Si", "1d", 0, 0, 0.5], ["Si", "2g", 0, 0.5, 0.8657]], "relaxed_in": "r²SCAN", "starting_structure": "a calculated one from the Alexandria database"}, "ground_state": {"method": "r²SCAN", "program": "dft", "energy_above_hull_meV_per_atom": 50, "magnetic_order": "antiferromagnetic"}, "notes_on_the_results": {"notes": ["With 2% less and more volume (steps of 0.02 in ln V), and the shape and atoms relaxed, in the same magnetic order, the pressure changes by +3.06 and −2.80 GPa, which is a bulk modulus of 146 GPa. Each 1% of volume changes a by 0.35% and c by 0.30%.", "The integral of the spin density's size, which is 0.44 μB per atom, changes by −2.07% when squeezed and by +1.92% when stretched, so d ln m/d ln V is 1.00."]}, "run_times": {"this_property": ["r²SCAN relaxation in a fixed cell, 8 runs (20 atoms, 280 k-points, spin-polarised): from 67 s (3 steps) to 2.9 min (4 steps) on 16 vCPUs, summing to 13 min."]}}